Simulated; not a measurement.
{"molecule": "SiMe3(StBu)", "what": "The cross section and rate for the ionisation of (tert-butanethiolato)trimethylsilane by electrons, with its polarisability, in the gas", "formula": "C7H18SSi", "ligands": {"Me": "methyl", "StBu": "tert-butanethiolato"}, "about": "Each species is calculated as one molecule in vacuum, in its lowest form found. Molecules are chosen to fill series, and some have never been made.", "series": ["The ions of MMe3(StBu), in the gas", "The ions of Si(StBu)X3, in the gas", "The ions of SiMe3X, in the gas"], "method": {"structure": "The lowest form found of the neutral, a singlet, from starts that the learned potential OrbMol-v2 proposed. It was relaxed in ωB97X-D3(BJ), in PySCF.", "cross_section": "The binary-encounter-Bethe (BEB) model of Kim and Rudd (Phys. Rev. A 50, 3954), a formula with no fitted constant, on the binding and kinetic energies of Hartree–Fock orbitals from PySCF 2.15.1. Those are in def2-TZVP. The level with the largest share (96%) of the orbital that ωB97X-D3(BJ)'s ion lacks is moved to ωB97M-V's vertical ionisation energy, as is any that lies above that, and the others keep Hartree–Fock's energies, which are often too deep. The rates depend strongly on those levels, so they're rougher than the peak. It's the total over all the ions that a collision gives, but leaves out excitation followed by autoionisation. Orbitals of like energies are listed together. Atoms beyond Ne have that basis uncontracted, and SBKJC core potentials, after Huo and Kim (Chem. Phys. Lett. 319, 576). Ionisation from those cores is left out.", "on_G₀W₀'s_levels": "The same sum, on ωB97X-D3(BJ)'s orbitals in that basis, with their binding energies from PySCF's G₀W₀ (density-fitted, by analytic continuation), and with no level moved. Each estimates a band of the photoelectron spectrum, without spin–orbit coupling, though beyond about 20 eV a real band often breaks up into satellites. Levels that DFT puts deeper than 40 eV only keep DFT's energies, and are marked so. A level's make-up is Löwdin's, in the free atoms' orbitals.", "dipole_and_polarisability": "ωB97M-V without its VV10 term, in PySCF, with all electrons in x2c-TZVPPall and diffuse functions. The polarisability is the electronic part alone, from the dipole in small static fields."}, "checks_against_measurements": ["On 13 measured peak cross sections of main-group molecules (etchants, CO2 and halides of Si, Ga, Ge and Sn), BEB on Hartree–Fock's levels is off by a mean of 1.54 Å² (20.6%), and it misses the limits that were set beforehand (20% in values, 50% in their differences, and 85% of those with the right sign). Its mean signed error is -9.8%, and its largest is 3.71 Å². Its differences between related molecules are 38% off, and 10 of the 11 that are clearly not zero have the right sign. On those 13, BEB on G₀W₀'s levels is off by 22.7%, and misses the limits too. On 7 more (alcohols, oxides of nitrogen and C2H2), which are too few to judge, the two are off by 12.5% and 20.6%, or 16.1% and 19.5% with a rough value for SiMe4.", "The rates, and the cross sections away from the peak, aren't checked.", "On 240 measured photoelectron bands up to 20 eV, of 50 small closed-shell molecules with no metal (matched in order), G₀W₀ is off by a mean of 0.24 eV (1.6%) and at most 1.0 eV, which passes the limit of 3% that was set beforehand. On 58 measured first bands of closed shells, many with heavy atoms, G₀W₀ is off by a mean of 0.15 eV (1.3%) and at most 0.5 eV, which passes the limit of 3% that was set beforehand. Radicals' aren't checked.", "On 16 measured polarisabilities (of hydrides, halides, three metallocenes and OsO4), ωB97M-V is off by a mean of 0.31 Å³ (3.6%), which passes the limit of 6% that was set beforehand, as do its trends. It had no case like this one, so this counts as unchecked."], "vertical_ionisation_energy_eV": {"ωB97M-V": 8.43, "PBE0-D3(BJ)": 8.23, "r²SCAN-D4": 8.16, "B2GP-PLYP-D3(BJ)": 8.38, "CCSD(T)": 8.52}, "Hartree–Fock_orbitals_[binding_eV,kinetic_eV,electrons]": [[9.2, 22.1, 2, "moved to the ionisation energy"], [10.6, 23.4, 2], [11.5, 29.4, 2], [11.9, 27.8, 2], [12.3, 27.5, 2], [13.1, 32.8, 4], [14.1, 28.6, 2], [14.5, 26.6, 6], [14.9, 26.1, 4], [15.4, 24.0, 6], [16.2, 22.5, 2], [16.6, 25.2, 4], [17.4, 21.6, 2], [20.0, 32.3, 2], [24.8, 22.1, 2], [25.2, 33.0, 6], [25.6, 34.1, 2], [26.5, 25.9, 2], [30.2, 31.7, 2], [305.3, 435.9, 14]], "BEB_cross_section_Å²": {"10 eV": 0.394, "12 eV": 1.12, "15 eV": 3.34, "20 eV": 9.31, "30 eV": 17.9, "50 eV": 24.8, "70 eV": 26.0, "100 eV": 25.1, "200 eV": 19.5, "500 eV": 11.2, "1000 eV": 6.75}, "its_peak": {"eV": 71, "Å²": 26.0}, "BEB_rate_coefficient_for_Maxwellian_electrons_m³_per_s": {"kT = 2 eV": {"value": 7e-16, "with_the_methods'_highest_and_lowest_ionisation_energies": [6.7e-16, 7.8e-16]}, "kT = 3 eV": {"value": 5.3e-15, "with_the_methods'_highest_and_lowest_ionisation_energies": [5.2e-15, 5.6e-15]}, "kT = 5 eV": {"value": 3.4e-14, "with_the_methods'_highest_and_lowest_ionisation_energies": [3.4e-14, 3.5e-14]}, "kT = 10 eV": {"value": 1.8e-13, "with_the_methods'_highest_and_lowest_ionisation_energies": [1.8e-13, 1.8e-13]}}, "on_G₀W₀'s_levels": {"G₀W₀_levels_[binding_eV,kinetic_eV,electrons,make-up]": [[8.7, 22.9, 2, "84% S 3p"], [10.0, 24.3, 2, "63% S 3p"], [10.7, 30.1, 2, "56% C 2p"], [11.1, 28.4, 2, "65% C 2p"], [11.5, 28.0, 2, "51% C 2p"], [12.1, 33.3, 4, "69% C 2p, 26% H 1s"], [13.2, 29.3, 2, "57% C 2p, 41% H 1s"], [13.7, 27.4, 6, "60% C 2p, 38% H 1s"], [13.9, 26.4, 4, "60% C 2p, 35% H 1s"], [14.4, 24.3, 6, "58% C 2p, 33% H 1s"], [15.0, 23.0, 2, "57% C 2p, 21% H 1s"], [15.3, 25.5, 4, "64% C 2p, 26% H 1s"], [16.0, 22.3, 2, "55% C 2p"], [18.0, 32.9, 2, "32% C 2p, 25% C 2s"], [21.8, 30.7, 6, "42% C 2s, 30% H 1s"], [22.4, 34.0, 4, "45% C 2s, 32% H 1s"], [23.0, 25.1, 2, "41% C 2s, 27% H 1s"], [25.7, 31.7, 2, "59% C 2s"], [279.4, 435.5, 14, "99% C 1s", "DFT's"]], "BEB_cross_section_Å²": {"10 eV": 0.311, "12 eV": 1.37, "15 eV": 4.45, "20 eV": 11.4, "30 eV": 21.1, "50 eV": 28.2, "70 eV": 29.2, "100 eV": 27.9, "200 eV": 21.5, "500 eV": 12.3, "1000 eV": 7.36}, "its_peak": {"eV": 68, "Å²": 29.3}, "BEB_rate_coefficient_for_Maxwellian_electrons_m³_per_s": {"kT = 2 eV": 8.2e-16, "kT = 3 eV": 6.4e-15, "kT = 5 eV": 4.1e-14, "kT = 10 eV": 2.1e-13}, "agreement": "Its first level, at 8.65 eV, is 3% above ωB97M-V's vertical ionisation energy. Its peak is 12% above that on Hartree–Fock's levels, and its rate at kT = 3 eV is 22% above theirs."}, "in_ωB97M-V": {"dipole_moment_D": 1.58, "mean_polarisability_Å³": 20.3}, "atoms_in_ωB97X-D3(BJ)_Å": "Si 0.000 0.000 0.000; C -1.634 -0.784 -0.468; H -2.138 -1.259 0.387; H -2.320 -0.043 -0.906; H -1.450 -1.568 -1.221; C 1.119 -1.295 0.757; H 0.675 -1.778 1.639; H 2.077 -0.845 1.060; H 1.331 -2.081 0.012; C 0.826 0.695 -1.526; H 1.770 1.201 -1.268; H 0.176 1.425 -2.031; H 1.058 -0.114 -2.238; C -2.780 1.465 2.177; C -1.322 1.376 2.636; C -1.033 2.476 3.665; C -1.031 0.006 3.249; S -0.200 1.745 1.222; H -3.010 0.702 1.421; H -3.457 1.314 3.035; H -2.991 2.453 1.739; H -1.195 3.474 3.230; H -1.705 2.364 4.532; H 0.007 2.421 4.019; H -1.643 -0.135 4.155; H -1.278 -0.809 2.553; H 0.029 -0.085 3.529", "run_times": ["ωB97X-D3(BJ) relaxations of a neutral species, with its vibrations, and its single points in four functionals and with spin–orbit coupling, and its ions at that structure, its Hartree–Fock orbitals and its dipole in small fields, in PySCF (27 atoms): 1,404 s on 8 vCPUs (AMD EPYC).", "ωB97X-D3(BJ) single points of a neutral and its cation, with the neutral's Hartree–Fock orbitals and G0W0 levels, in PySCF (27 atoms): 226 s on 8 vCPUs (Intel Xeon)."]}